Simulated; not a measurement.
{"fragment": "CH", "formula": "CH", "covered_by": "N*, 17 in the cell, or 14.6 a nm²", "face": "Al₃Sc(111)", "about": "Part of a network of reactions for the thermal atomic layer deposition of Al3Sc on itself. The slab was cut from the crystal at rev-vdW-DF2's lattice (a = 4.094 Å), and is 7.3 Å thick, with its lowest 50% of atoms held and Al and Sc outermost. In rev-vdW-DF2 it had the lowest surface energy of 9 endings of 5 low-index faces that aren't polar, each in its smallest cell, at chemical potentials midway between those of the film's equilibria with its two neighbouring solids. In rev-vdW-DF2's tests of this slab with Cl, CO and an adatom, a finer k-mesh than the energies' moved an energy of adsorption by up to 0.03 eV (2.3%), a wider cell (where the site was the same) by 0.04 eV (2.8%), and more held layers by 0.11 eV (7.6%), where the percentages are of those energies' mean size.", "method": "Plane-wave PAW DFT in our DFT code. rev-vdW-DF2 made the structures and vibrations, from starts that learned potentials proposed, and r²SCAN+rVV10, optB88-vdW and RPBE are single points on those structures. optB88-vdW is close kin to rev-vdW-DF2, so their agreement shows little. RPBE has no dispersion, so it binds large fragments too weakly, to the slab and to each other. A star marks what is adsorbed. Energies are electronic, with no zero-point energy unless they say so. PET-MAD ran with D3 dispersion. The slab is Al48Sc16, with its lowest 32 atoms held, in a cell of 1.16 nm² by 22.5 Å, with a dipole correction. Its k-mesh is 2×2 shifted for structures and 3×3 shifted for energies, which are extrapolated from a Gaussian smearing of 0.2 eV. Each energy had a search for lower electronic states. rev-vdW-DF2's also tested for a magnet, and the other methods have spin only where it found one. In a bond or a structure the slab's atoms are marked (s) and the layer's (l), and z is from the slab's highest atom under the layer alone. Atoms count as bonded within 1.22 times the sum of their covalent radii plus 0.1 Å, and hollows of different stacking aren't told apart. Wavenumbers are with the slab held still, so by the reduced mass the stretch of a bond to one of its atoms is too low, by up to about half where that atom is much the lighter. The layer is held still too, so the stretch of a heavy atom's bond to one of its light atoms can be several times too low. The layer's copies are spectators, and whatever the equation names is added to them. Every structure has that same count, which stay whole on the slab but are arranged anew, and its energy is taken against the layer alone, as its own search arranged it, which needn't be the lowest way. What is added can squeeze the spectators into the rest of a small cell, which can cost more than on a wide face at this coverage. Only a metal atom that is added, bare or in a complex, may bond to spectators, and not if one of its ligands is their like. Any other bond to one counts as another species, and so as another step. Whether such a layer would form, or last at a process's temperature, isn't tested here.", "the_layer_alone_in_rev-vdW-DF2": {"copies_by_their_bonds": {"N to 3 Al and 1 Sc": 6, "N to 2 Al and 1 Sc": 6, "N to 3 Al and 2 Sc": 4, "N to 3 Al": 1}, "copies_under_a_slab_atom": 8, "it_rebuilds_the_face": "It moves atoms of the slab by up to about 1.7 Å."}, "known_errors": ["Against 9 binding energies of H, O and small molecules on Ru, Rh and Ir, derived from measurements, the mean absolute error was 0.33 eV (29% of the mean size) in rev-vdW-DF2, 0.49 (43%) in r²SCAN+rVV10, 0.33 (29%) in optB88-vdW and 0.29 (25%) in RPBE. In rev-vdW-DF2, all of them were too strong. RPBE's error is mostly that of NH₃ and two alkanes, which it binds too weakly or not at all. In rev-vdW-DF2, 7 differences between them of over 0.2 eV (0.61 on average) were 25% off, and 100% had the right sign. So rev-vdW-DF2 missed our pass mark (0.2 eV and 25%, with differences under 50% off and 85% right in sign). Trends between faces are barely tested. No measured case had a halogen, a precursor or a large ligand, or was on Mo or a compound.", "That check is of clean faces. Among spectators only two values were checked, water's binding among O on Ru and CO's barrier to burning among O on Rh (with 0.44 of a layer, against the measured 0.5), and the mean absolute error was 0.18 eV (20% of the mean size) in rev-vdW-DF2, 0.33 (37%) in r²SCAN+rVV10, 0.18 (21%) in optB88-vdW and 0.27 (30%) in RPBE. These are too few for a pass.", "A lower arrangement may exist. A fragment that is no step's reactant has seldom had such a start.", "Of 161 random states and tops on covered faces, a search twice as long from another seed found one lower by over 0.1 eV for 29 (18%), by 1.12 eV at most, and only a higher one for 25. It found one for 1 of the 2 that had none.", "In 14 random cases with no spin in the narrower cells, VASP's r²SCAN+rVV10 gave the saddles' heights over their two ends within 0.008 eV of this program's on average (1.0% of their mean size), and 0.04 eV at worst."], "search": "The learned potential PET-MAD relaxed 64 starts, and then 32 changes to the lowest. Some were set aside, as two spectators came within bonding distance (35 starts); it bonded to a spectator (23 starts). Another learned potential relaxed the lowest again. DFT relaxed 3 of the proposed structures.", "reaction": "CH4(g) → CH* + 1.5 H2(g)", "its_energy_eV": {"covered": {"rev-vdW-DF2": 0.77, "r²SCAN+rVV10": 0.78, "optB88-vdW": 0.56, "RPBE": 0.94, "range": "0.38 eV, 50% of their mean size (0.22 eV without RPBE)", "signs": "agree"}, "clean": {"rev-vdW-DF2": 1.3, "r²SCAN+rVV10": 1.31, "optB88-vdW": 1.21, "RPBE": 1.73}}, "rise_from_the_clean_face_eV": {"rev-vdW-DF2": -0.53, "r²SCAN+rVV10": -0.54, "optB88-vdW": -0.64, "RPBE": -0.8, "range": "0.27 eV, 43% of their mean size (0.11 eV without RPBE)", "signs": "agree"}, "in_rev-vdW-DF2": {"bonded": "C to 2 Al and 1 Sc", "bonded_on_the_clean_face": "C to 3 Al and 1 Sc", "bonds_to_the_slab_Å": {"C1–Al(s)": [1.87, 1.92], "C1–Sc(s)": [2.21]}, "own_bonds_Å": {"C1–H2": 1.09}, "bader_charge_e": -1.96, "bader_charges_e": {"C1": -2.01, "H2": 0.05}, "work_function_eV": {"the_layer_alone": 4.16, "with_it": 4.24}, "wavenumbers_cm-1": "406 542 571 667 690 3067", "to_the_nearest_spectators_Å": ["C1–N(l) 2.97", "C1–N(l) 3.02", "C1–N(l) 3.37"], "structure_Å": "C1 0.00 0.00 0.64; H2 -0.01 0.69 1.49; Sc(s) 0.19 1.21 -1.19; Al(s) -1.38 -1.05 -0.17; Al(s) 1.08 -1.51 0.40; N(l) -0.11 -2.65 -0.69; N(l) -1.38 -0.04 -2.04; N(l) -0.14 3.13 -0.59"}, "notes_on_the_results": {"doubts": ["CH*, with the layer, moves an atom of the slab by about 2.21 Å, so it doesn't simply lie on the face as that was cut."]}, "run_times": ["a search for a fragment's layers with the learned potential PET-MAD (84 atoms): 2,096 s on 16 vCPUs (AMD EPYC).", "anneals by molecular dynamics, and relaxations with a learned potential, and not DFT (81 atoms): 100 s on one shared H100.", "relaxations with a learned potential, and not DFT, 2 runs (81 to 83 atoms): 1 to 2 s each on one shared H100.", "rev-vdW-DF2 relaxation of a slab in our DFT code, 8 runs (81 to 83 atoms): 51 to 98 s each on 16 vCPUs (AMD EPYC, Intel Xeon).", "rev-vdW-DF2 single point on a slab in our DFT code, with a search for lower electronic states, 5 runs (81 to 83 atoms): 23 to 257 s each on 16 vCPUs (AMD EPYC, Intel Xeon).", "a search for a fragment's poses with the learned potential PET-MAD (66 atoms): 103 s on 16 vCPUs (AMD EPYC).", "a search for a fragment's poses among spectators with the learned potential PET-MAD (83 atoms): 359 s on 16 vCPUs (Intel Xeon).", "r²SCAN+rVV10 single point on a slab in our DFT code, with a search for lower electronic states, 3 runs (81 to 83 atoms): 79 to 80 s each on 16 vCPUs (AMD EPYC, Intel Xeon).", "optB88-vdW single point on a slab in our DFT code, with a search for lower electronic states, 3 runs (81 to 83 atoms): 36 to 67 s each on 16 vCPUs (AMD EPYC, Intel Xeon).", "RPBE single point on a slab in our DFT code, with a search for lower electronic states, 3 runs (81 to 83 atoms): 23 to 110 s each on 16 vCPUs (AMD EPYC, Intel Xeon).", "rev-vdW-DF2 force constants of an adsorbate by finite differences in our DFT code (83 atoms): 350 s on 16 vCPUs (Intel Xeon)."]}